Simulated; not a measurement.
{"formula": "Mg3InGa2", "space_group": "P4/mmm", "property": "electric field gradients and quadrupole couplings", "method": {"name": "r²SCAN", "program": "dft", "known_error": "In our tests on 74 crystals, 83 quadrupole couplings of various elements lay typically 10% from the measured ones, and within 25% four times in five, though small ones can be far off."}, "notes": ["The gradients are for atoms at rest. Vzz is the tensor's principal value of largest size. A coupling is the size of eQVzz/h, for the isotope's tabulated quadrupole moment Q (Stone, IAEA, INDC(NDS)-0833, 2021). A site's number counts its element's sites in the structure's order.", "Spin–orbit coupling is left out, which can move the gradients at and beside In. In our tests it moved some heavy elements' by next to nothing, and Bi's in Bi₂Se₃ by over half."], "caution": "Some of these results are doubtful; see the notes after them.", "structure": {"cell": {"a": 3.116, "c": 12.32}, "sites": [["Mg", "1a", 0, 0, 0], ["Mg", "2g", 0, 0, 0.3129], ["In", "1d", 0.5, 0.5, 0.5], ["Ga", "2h", 0.5, 0.5, 0.158]], "relaxed_in": "r²SCAN", "starting_structure": "a calculated one from the Alexandria database"}, "values": {"sites": {"Mg1": {"Vzz_1e21_V_per_m2": 0.04}, "Mg2": {"Vzz_1e21_V_per_m2": 0.18, "asymmetry": 0.0, "isotope": "25Mg", "quadrupole_coupling_size_MHz": 0.876, "highest_NQR_line_MHz": 0.263}, "In": {"Vzz_1e21_V_per_m2": -2.08, "asymmetry": 0.0, "isotope": "115In", "quadrupole_coupling_size_MHz": 38.8, "highest_NQR_line_MHz": 6.47}, "Ga": {"Vzz_1e21_V_per_m2": -3.23, "asymmetry": 0.0, "Vzz_axis": "along c", "isotope": "69Ga", "quadrupole_coupling_size_MHz": 13.4, "highest_NQR_line_MHz": 6.69}}}, "ground_state": {"method": "r²SCAN", "program": "dft", "energy_above_hull_meV_per_atom": 33, "magnetic_order": "none"}, "notes_on_the_results": {"notes": ["At Ga, a coarser mesh of k-points changes the gradient by 5%.", "By Löwdin's projections, Ga's p orbital along the axis of Vzz holds 1.13 electrons, and the two across it 0.86 each on average. These counts move charge from anions to cations, so they compare only between sites with like neighbours, and to about 0.03 electron. In our tests such counts followed large changes of a gradient, but not always those of about 10%.", "At Mg1, Mg2 and In, a coarser mesh of k-points may change the gradient by up to a quarter, or by 0.04 × 10²¹ V/m² where it is small.", "At Mg1 the asymmetry comes out as 0.00, and 25Mg's coupling and highest NQR line as 0.187 and 0.056 MHz. Only Vzz is given as a value, and it shows only that the gradient is near zero, since in a metal so small a one may be mostly the k-mesh's noise."]}, "run_times": {"this_property": ["r²SCAN single point with electric field gradients (6 atoms, 3,380 k-points): 9 s on 16 vCPUs (AMD EPYC).", "r²SCAN single point with electric field gradients (6 atoms, 1,536 k-points): 23 s on 4 vCPUs (AMD EPYC).", "r²SCAN single point (6 atoms, 726 k-points): 15 s on 4 vCPUs (AMD EPYC).", "Together these used 4.9 vCPU-minutes."]}}